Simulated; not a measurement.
{"formula": "Cs2GeOSeS", "space_group": "C2/m", "property": "orbital make-up of the electronic states", "method": {"name": "r²SCAN+rVV10, with Löwdin's projections of the states", "program": "our DFT code", "known_error": "In our tests on 61 crystals, our DFT code and VASP agreed within 0.05 eV on a centre and 1 point on a share nine times in ten, but another choice of orbitals often changes a share by 10 to 60% of itself, and typically moves a centre by 0.1 eV, or by 0.3 for an early metal's d and 0.7 for a metal's p."}, "notes": ["Our DFT code projects the states on free atoms' orbitals, made orthogonal by Löwdin's method, and our own script averages over energy, so counts and shares are approximate.", "A shell's centre is the mean energy of the middle 80% of its filled states, over all its element's atoms, and its marks are the means around their 10% and 90% points. Its count includes its share of the bonds, so a formally empty shell has one too.", "Energies are from the valence-band top, and states are counted down to −12 eV, or −17 for Cs 5p and Ge 4s. A shell may have gaps between its marks, so its centre is a mean and needn't be a level. Weight in a distant band can pull a mark far out, and the centre too.", "The shares of the highest filled and the lowest empty state are means over any states that are degenerate with them. Those within 0.3 eV can differ, since a flatter band nearby can outweigh that state.", "The empty d shell of Cs isn't projected on, so the other atoms' shares take in part of that weight.", "These states are calculated without spin–orbit coupling, which would split Cs 5p and Se 4p.", "The remaining notes are on the crystal's structure and ground state.", "The gap in r²SCAN+rVV10 is typically 20 to 30% too narrow, by our tests."], "caution": "Some of these results are doubtful; see the notes after them.", "values": {"filled_shells": {"Cs 5p": {"electrons_per_atom": 6.0, "centre_eV": -7.64, "lower_mark_eV": -8.0, "upper_mark_eV": -7.3}, "Ge 4s": {"electrons_per_atom": 0.9, "centre_eV": -8.57, "lower_mark_eV": -12.5, "upper_mark_eV": -5.2}, "Ge 4p": {"electrons_per_atom": 1.6, "centre_eV": -4.67, "lower_mark_eV": -11.5, "upper_mark_eV": -1.5}, "O 2p": {"electrons_per_atom": 5.0, "centre_eV": -3.25, "lower_mark_eV": -6.4, "upper_mark_eV": -1.3}, "Se 4p": {"electrons_per_atom": 4.9, "centre_eV": -0.88, "lower_mark_eV": -3.7, "upper_mark_eV": -0.2}, "S 3p": {"electrons_per_atom": 4.9, "centre_eV": -1.13, "lower_mark_eV": -4.0, "upper_mark_eV": -0.3}}, "shares_within_0.3_eV_of_the_valence_band_top_percent": {"Se 4p": 67, "S 3p": 26, "O 2p": 3, "the rest": 4}, "shares_within_0.3_eV_of_the_conduction_band_bottom_percent": {"Ge 4s": 16, "Se 4p": 14, "S 3p": 9, "O 2p": 3, "Ge 4p": 1, "the rest": 57}, "shares_of_the_highest_filled_state_percent": {"Se 4p": 73, "S 3p": 18, "O 2p": 4, "the rest": 4}, "shares_of_the_lowest_empty_state_percent": {"Ge 4s": 13, "Se 4p": 12, "S 3p": 7, "O 2p": 2, "Ge 4p": 1, "the rest": 66}}, "structure": {"cell": {"a": 14.489, "b": 7.071, "c": 10.022, "beta": 131.46}, "sites": [["Cs", "4i", 0.0652, 0, 0.2963], ["Cs", "4i", 0.3079, 0, 0.2044], ["Ge", "4i", 0.3936, 0, 0.8321], ["O", "4g", 0, 0.3195, 0], ["Se", "4i", 0.2071, 0, 0.7611], ["S", "4i", 0.3891, 0, 0.6132]], "relaxed_in": "r²SCAN+rVV10", "starting_structure": "a calculated one from the Open Quantum Materials Database"}, "ground_state": {"method": "r²SCAN+rVV10", "program": "our DFT code", "energy_above_hull_meV_per_atom": 16, "magnetic_order": "none"}, "notes_on_the_results": {"notes": ["What a shell has below the lowest energy that is counted, as in the 2s bands of N, O and F, is left out, so its count can be short. That limit may run through a band here, so the marks and centres of Ge 4p may depend on it.", "The highest energy at which Cs 5p holds most of the states is −7.39 eV, and the next band begins 0.15 eV above that.", "The rest of the states lies in shells that aren't named, such as most elements' outer s, or in no orbital, as between the atoms. At the conduction-band bottom it is so large that the named shells are a poor description. Most metals' empty p shells aren't projected on, so their neighbours' counts and shares take in part of that weight."]}, "run_times": {"this_property": ["Our DFT code, r²SCAN+rVV10 single point with density of states (12 atoms, 5×5×5 k-mesh, 10×10×10 k-mesh for the density of states): 72 s on 16 vCPUs (Intel Xeon)."]}}